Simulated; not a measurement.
{"property": "capture of carriers at a defect's level", "host": "Hf₀.₅Zr₀.₅O₂ in hafnia's polar orthorhombic form, with Hf and Zr in alternate (001) planes", "formula": "HfZrO4", "space_group": "Pc", "defect": "Sr on a site of Hf next to Sr on a site of Hf", "symbol": "Sr_Hf–Sr_Hf", "level": "(0/-1)", "method": "Every value is calculated by DFT, and not measured, in our plane-wave PAW DFT code. Each is under its method's name: the screened hybrid HSE06; DD-r²SCAN, which is r²SCAN with a share of 1/ε∞ = 0.205 of unscreened exact exchange; the middle-range hybrid HISS; or plain r²SCAN, whose gap is too narrow. The cell has 144 sites, on r²SCAN's lattice, with one mean-value k-point and smooth cutoffs centred on 510 eV (HSE06 and HISS) and 540 eV (DD-r²SCAN and r²SCAN). Each charge's start came from a search of many sites, shapes and spins in r²SCAN and HSE06, on an earlier build. HSE06 relaxed those starts. To find two states that a downhill path joins, one charge's structure is then given the other charge and relaxed. Each method relaxed both states at those spins, and followed each along the line through the minima, with closed shells kept unpolarised. Lower electronic states were searched for at both minima's structures, and not at the other points. The points take a looser SCF tolerance than the default, which moved a test's energy by under 0.2 meV. Where the carrier leaves its orbital on the defect, the difference of the two curves is extended as a straight line. Levels have Kumagai and Oba's correction (Phys. Rev. B 89, 195205), and count from that method's own band edges. The ions beyond the cell are added, as a second vibration that a point charge displaces, to the relaxation energies, Huang–Rhys factors, light, barriers and cross-sections. Cross-sections follow Alkauskas, Yan and Van de Walle (Phys. Rev. B 90, 075202), on each method's anharmonic curves. All take HSE06's electron–phonon coupling with the bands within 26 meV of the edge, uncorrected for the cell's charge, and a point charge's Sommerfeld factor at HSE06's harmonic mean mass. That analysis is by our own code. There is no spin–orbit coupling, dispersion term, vibrational entropy or narrowing of the gap by vibrations.", "lab_check": {"result": "This kind missed most of the marks that were set before it was compared with measurements. Only its levels passed. The figures are HSE06's, mostly for Si, Ge and GaN, and no gate oxide or silicon nitride was checked.", "levels": "Passed in HSE06 and DD-r²SCAN, and missed in the other two. 55 of 57 were found, and missed by 0.13 eV on average (10% of the gap), and by up to 0.67. DD-r²SCAN's missed by 0.13, HISS's by 0.18 and r²SCAN's by 0.28. Differences within a host missed by 0.14 eV, which is 90% of their mean size, though those over 0.2 eV had the right sign in 93% of pairs. The only three in oxides (Ga₂O₃ and ZnO) were all about 0.4 eV too shallow (34 to 71% of their depth). HSE06's gaps of GaN and AlN are 8% too narrow, and the other hybrids' 5 to 16% too wide. Oxides' gaps may be further off.", "relaxation_energies": "Missed. 20 were too large by 0.17 eV on average (53% of the measured mean), as an offset and not a factor, and the other hybrids' were larger still. In GaN about 0.07 eV of that comes from how the measured ones are defined. Changes within a host were good to 28%, and those over 0.1 eV had the right sign in 96% of pairs. Ten phonon energies were 37% too low, largely as they leave out the ions beyond the cell.", "light": "Missed. All 16 energies were too low, by 0.45 eV on average (17%; DD-r²SCAN's missed by 12% and HISS's by 11%) and by up to 1.3 in ZnO, though changes over 0.2 eV within a host all had the right sign. Ten widths in GaN were within 11% on average, but their order was unreliable.", "cross_sections": "Missed badly. 30 of 44 got a value. The 16 that release under three times their relaxation energy were off by a median factor of 10, and by up to 10⁵. The other 14 were off by a median factor of about 6,000, and by up to 10¹⁰ or more, nearly all too low, as were all 7 at attractive centres.", "barriers": "Missed. The cross-sections' own had a value for only 11, which missed by 0.02 eV on average, or as much as their size. Of the 16 classical barriers on the curves, 8 were under 0.1 eV, and the rest were 0.12 to 2.3 eV. So a high barrier or a small cross-section here doesn't show that the real capture is slow."}, "known_error": "A random sample, of 69 levels of 25 defects, was repeated in HSE06 in a cell about twice as large, at one k-point. In gaps over 2 eV the levels moved by 0.3% of the gap on average, the relaxation energies by 1.5% of their mean and the barriers by 5% of theirs. In narrower gaps those were 1.3%, 7% and 27%, the last mostly in a few cases. Cross-sections typically moved under twofold, but at worst by over 10⁵ (in Ge). By the later, fuller set of those repeats, about one in nine distances between the minima, and one in seven Huang–Rhys factors, moved by 10% or more. Searching 26 crossings in all coordinates changed their barriers by about 20% of their mean, and lowered 5 by over 0.1 eV. In a small cell, VASP's HSE06 repeated 172 sums of the two relaxation energies to 0.3% of their mean in the wider gaps, and to 0.5% in the narrower. In one more it ended in another electronic state, and was 55% higher. A barrier that rests on an extended curve is rough. Searching 61 defects again, with three times the random moves, found a lower state at 7 of their 183 stable charges (4%).", "definitions": "Q is the mass-weighted distance along the straight line from the higher charge's minimum (x = 0) to the lower's (x = 1). A charge's relaxation energy is its energy at the other's structure above its own minimum. Its phonon energy is from the cell's curvature along Q about that minimum, and its Huang–Rhys factor counts the phonons in its relaxation. A barrier on the curves is the least classical energy at which the two states meet, with the carrier at its band's edge. Tunnelling or a crossing off the line can make a real activation energy far lower, and a repulsive centre's field adds to it. Marcus's is (released − λ)²/4λ, for the mean relaxation energy λ, where the two are within twofold. A capture is inverted if it releases more than the final charge's relaxation energy. Light's energies are vertical ones, between the level and that band's edge. They're given where they lie in the gap and both charges keep the carrier on the defect, and don't show that it glows. A width is at half height, for a Gaussian. It takes one vibration along the line for all those in the cell, and so is narrower than they would give wherever soft and stiff ones both take part. A cross-section is for direct capture by many phonons alone, into one final structure, and is the coefficient over √(3kT/m), with the density-of-states mass. It leaves out capture through excited or hydrogen-like states, other vibrations, Auger capture and light, so a real one can be far larger. The carrier is taken to be in its band, though many oxides trap holes by themselves. A host's atom between the sites, with an empty site beside it, has sometimes just swung aside by about 1 Å, with its bonds whole. A small v is a vacancy.", "notes_with_values_in_HSE06_unless_they_name_another_method": ["In this host HSE06 traps a hole with no defect, about 0.35 eV from its band's edge. So a defect binds one only by as much as its level is deeper than that.", "Some of these results are doubtful; see the notes after them."], "band_gap_eV": {"HSE06": 5.62, "DD-r²SCAN": 6.33, "HISS": 6.49, "r²SCAN": 4.47}, "level_above_valence_band_eV": {"HSE06": 1.42, "DD-r²SCAN": 1.59, "HISS": 1.99, "r²SCAN": 0.4}, "distance_between_the_minima_u½Å": {"HSE06": 7.32, "DD-r²SCAN": 7.07, "HISS": 7.38, "r²SCAN": 7.29}, "longest_move_of_an_atom_Å": {"HSE06": 0.51, "DD-r²SCAN": 0.49, "HISS": 0.55, "r²SCAN": 0.47}, "part_of_each_relaxation_energy_from_ions_beyond_the_cell_eV": 0.29, "states": [{"charge": 0, "net_spin_μB": 0, "structure_in_HSE06": "One Sr lies on a 7-fold site of Hf, with 8 O at 2.35 to 3.03 Å. One Sr lies 0.58 Å from a 7-fold site of Hf, with 8 O at 2.26 to 2.78 Å. Those two atoms are 3.68 Å apart. Of the host's other atoms, these have drawn together: Hf–O from 3.55 to 2.86 Å, O–O from 2.54 to 1.45 Å, O–O from 2.54 to 1.44 Å and Hf–O from 3.28 to 2.32 Å.", "relaxation_energy_eV": {"HSE06": 2.24, "DD-r²SCAN": 2.31, "HISS": 2.98, "r²SCAN": 1.09}, "phonon_energy_meV": {"HSE06": 31, "DD-r²SCAN": 32, "HISS": 33, "r²SCAN": 30}, "Huang_Rhys_factor": {"HSE06": 66.0, "DD-r²SCAN": 66.0, "HISS": 84.0, "r²SCAN": 30.0}}, {"charge": -1, "net_spin_μB": 1, "structure_in_HSE06": "One Sr lies on a 7-fold site of Hf, with 8 O at 2.34 to 3.08 Å. One Sr lies 0.46 Å from a 7-fold site of Hf, with 8 O at 2.22 to 2.70 Å. Those two atoms are 3.69 Å apart. Of the host's other atoms, these have drawn together: Hf–O from 3.55 to 2.85 Å and O–O from 2.54 to 1.46 Å.", "relaxation_is_a_rough_one_from_an_extended_curve_in": "HSE06, DD-r²SCAN, HISS and r²SCAN", "relaxation_energy_eV": {"HSE06": 4.44, "DD-r²SCAN": 4.52, "HISS": 4.9, "r²SCAN": 4.0}, "phonon_energy_meV": {"HSE06": 23, "DD-r²SCAN": 23, "HISS": 23, "r²SCAN": 20}, "Huang_Rhys_factor": {"HSE06": 180.0, "DD-r²SCAN": 190.0, "HISS": 200.0, "r²SCAN": 190.0}}], "electron_capture": {"reaction": "Sr_Hf–Sr_Hf(0) + e⁻ → Sr_Hf–Sr_Hf(-1)", "centre": "neutral", "energy_released_eV": {"HSE06": 4.2, "DD-r²SCAN": 4.74, "HISS": 4.5, "r²SCAN": 4.07}, "barrier_rests_on_an_extended_curve_in": "HSE06, DD-r²SCAN, HISS and r²SCAN", "barrier_on_the_curves_eV": {"HSE06": 0.0, "DD-r²SCAN": 0.0, "HISS": 0.01, "r²SCAN": "0.0 to 0.3, by where the extension begins"}, "Marcus's_barrier_eV": {"HSE06": 0.06, "DD-r²SCAN": 0.13, "HISS": 0.02}, "no_cross_section": "No usable electron–phonon coupling was obtained."}, "hole_capture": {"reaction": "Sr_Hf–Sr_Hf(-1) + h⁺ → Sr_Hf–Sr_Hf(0)", "centre": "attractive", "energy_released_eV": {"HSE06": 1.42, "DD-r²SCAN": 1.59, "HISS": 1.99, "r²SCAN": 0.4}, "Marcus's_barrier_eV": {"HSE06": 0.28, "DD-r²SCAN": 0.24, "HISS": 0.24}, "no_cross_section": "No usable electron–phonon coupling was obtained."}, "agreement_between_methods": {"the_level_lies": {"in the gap's lower half": "HSE06, DD-r²SCAN, HISS and r²SCAN"}, "the_lower_barrier_on_the_curves_is": {"the electron's": "HSE06, DD-r²SCAN and HISS"}, "the_electron's_capture_is": {"not inverted": "HSE06 and HISS", "inverted": "DD-r²SCAN and r²SCAN"}, "the_hole's_capture_is": {"not inverted": "HSE06, DD-r²SCAN, HISS and r²SCAN"}, "range_of_λ_among_the_hybrids_as_percent_of_its_mean": 17}, "atoms_in_HSE06": {"orbital_that_takes_the_carrier": "By Löwdin's projections at x = 0.4 and one k-point, which can make like atoms differ, it has 43% on O12 (mostly p) and 41% on O14 (mostly p), and 10% on the half of the atoms that is furthest from the defect.", "bonds_and_near_distances_that_change_most_Å_from_0_to_-1": ["Hf1–O15 2.324 → 3.131", "O12–O14 1.443 → 2.067", "Hf1–O14 2.581 → 2.167", "O12–Sr2 2.520 → 2.275", "O13–Sr2 2.783 → 2.608", "Zr1–O14 2.323 → 2.157"], "columns": "atom | place at x = 0, in Å from the defect's middle | move to x = 1, in Å | moments at x = 0 and 1, in μB | Bader charges likewise", "nearest_atoms": ["Sr1 | 1.49 1.08 -0.03 | -0.04 -0.01 -0.01 | 0.00 0.00 | 1.61 1.61", "Sr2 | -1.49 -1.08 0.03 | 0.07 -0.15 0.10 | 0.00 0.04 | 1.61 1.59", "O1 | -2.60 -2.55 1.34 | -0.04 -0.04 0.06 | 0.00 0.00 | -1.37 -1.37", "O2 | 0.69 -1.14 -0.80 | 0.01 -0.03 -0.01 | 0.00 0.00 | -0.74 -0.74", "O3 | 0.06 2.38 1.31 | -0.01 0.00 -0.01 | 0.00 0.00 | -1.38 -1.38", "O4 | 3.44 0.12 -0.97 | -0.01 0.00 0.02 | 0.00 0.00 | -1.37 -1.37", "O5 | -0.38 -0.25 1.96 | -0.01 -0.03 0.06 | 0.00 0.00 | -1.36 -1.36", "O6 | 2.23 0.19 2.08 | -0.01 0.00 -0.01 | 0.00 0.00 | -1.34 -1.35", "O7 | -2.76 -2.54 -1.41 | -0.02 -0.01 0.03 | 0.00 0.00 | -1.38 -1.38", "O8 | -0.10 2.32 -1.43 | 0.00 0.07 -0.01 | 0.00 0.00 | -1.38 -1.38", "O9 | 2.88 2.69 1.28 | -0.01 -0.01 0.00 | 0.00 0.00 | -1.37 -1.37", "O10 | 2.78 2.72 -1.40 | -0.01 0.00 0.01 | 0.00 0.00 | -1.38 -1.39", "O11 | 0.21 -2.44 -1.21 | 0.02 -0.04 -0.01 | 0.00 0.00 | -0.78 -0.79", "O12 | -2.31 1.12 -0.89 | 0.36 -0.35 0.07 | 0.00 0.55 | -0.76 -1.02", "O13 | 0.20 -2.87 1.33 | 0.00 -0.01 0.01 | 0.00 0.00 | -1.37 -1.38", "Hf1 | -4.09 1.13 0.30 | 0.28 0.21 -0.28 | 0.00 0.00 | 2.75 2.77", "O14 | -2.56 2.50 -1.25 | -0.12 0.15 -0.02 | 0.00 0.34 | -0.76 -1.16", "O15 | -5.56 -0.18 1.54 | -0.19 -0.21 0.22 | 0.00 0.00 | -1.41 -1.38", "Zr1 | -4.08 3.67 -2.56 | 0.03 0.00 -0.03 | 0.00 0.02 | 2.73 2.73"]}, "curves_in_HSE06": {"columns": "x | Q in u½Å | the cell's energy in eV above its own minimum, of Sr_Hf–Sr_Hf(0) | of Sr_Hf–Sr_Hf(-1). Brackets mark a point that the curve leaves out, as one charge's electrons are changing their state there or before it, and a dash one that wasn't obtained.", "points": ["-0.51 | -3.70 | 2.650 | –", "-0.40 | -2.90 | 1.443 | –", "-0.28 | -2.04 | 0.634 | –", "-0.18 | -1.29 | 0.226 | (4.338)", "0.00 | 0.00 | 0.000 | (3.978)", "0.20 | 1.46 | 0.199 | 2.597", "0.40 | 2.93 | 0.656 | 1.391", "0.60 | 4.39 | 1.197 | 0.588", "0.80 | 5.86 | 1.661 | 0.141", "1.00 | 7.32 | 1.953 | 0.000", "1.20 | 8.77 | (2.153) | 0.128", "1.43 | 10.48 | (2.470) | 0.579", "1.68 | 12.32 | – | 1.441", "1.90 | 13.91 | – | 2.672"]}, "host_crystal": {"primitive_cell_Å": ["0.0000 5.0511 0.0000", "-0.0077 0.0000 5.0781", "5.2654 0.0000 -0.0080"], "supercell_matrix": [[-2, 1, -1], [1, -2, -1], [-1, -2, 1]], "nearest_image_Å": 12.5, "means_over_directions_in_r²SCAN": {"optical_permittivity": 4.88, "static_permittivity": 23.6, "mean_longitudinal_optical_phonon_meV": 83}, "masses_of_one_band_and_valley_in_HSE06": {"electron": {"density_of_states": 1.8, "harmonic_mean": 1.8}, "hole": {"density_of_states": 2.5, "harmonic_mean": 1.7}}}, "notes_on_the_results": {"notes_with_values_in_HSE06_unless_they_name_another_method": ["This Sr_Hf–Sr_Hf(0) lies 0.33 eV above the lowest that was found at that charge, and so is metastable. The level between the two charges' lowest states is at 1.75 eV from the valence band's edge.", "At the other charge's structure Sr_Hf–Sr_Hf(0) has a lower electronic state than the one whose values are given: by 0.67 eV in HSE06 (net spin 0 μB), 0.84 eV in DD-r²SCAN (net spin 0 μB), 1.06 eV in HISS (net spin 2 μB) and 0.39 eV in r²SCAN (net spin 2 μB).", "Sr_Hf–Sr_Hf(-1) is never the lowest charge (a negative U), by at least 0.33 eV: 0 and -2 are equal at 1.42 eV from the valence band's edge.", "In r²SCAN the carrier changes its orbital on the defect between the minima. The curves keep to one orbital, so barriers beyond that change are less sure."]}, "run_times": ["HSE06 relaxation and search for lower electronic states in our DFT code, 4 runs (144 atoms): 30 to 50 s each on one H100.", "HSE06 in our DFT code: both charges' relaxations, the points of both curves, and the searches for lower electronic states (144 atoms): 250 s on one H100.", "HSE06 relaxation of the perfect supercell, and band edges in the primitive cell, in our DFT code (144 atoms): 24 s on one H200.", "DD-r²SCAN in our DFT code: both charges' relaxations, the points of both curves, and the searches for lower electronic states (144 atoms): 348 s on one H100.", "DD-r²SCAN relaxation of the perfect supercell, and band edges in the primitive cell, in our DFT code (144 atoms): 24 s on one H200.", "HISS in our DFT code: both charges' relaxations, the points of both curves, and the searches for lower electronic states (144 atoms): 318 s on one H100.", "HISS relaxation of the perfect supercell, and band edges in the primitive cell, in our DFT code (144 atoms): 34 s on one H200.", "r²SCAN in our DFT code: both charges' relaxations, the points of both curves, and the searches for lower electronic states (144 atoms): 1,238 s on 32 vCPUs (AMD EPYC 9755).", "r²SCAN relaxation of the perfect supercell, and band edges in the primitive cell, in our DFT code (144 atoms): 17 s on 32 vCPUs (AMD EPYC)."]}